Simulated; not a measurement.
{"property": "capture of carriers at a defect's level", "host": "wurtzite GaN", "formula": "GaN", "space_group": "P6_3mc", "defect": "As on a site of N next to an interstitial N", "symbol": "As_N–N_i", "level": "(+1/0)", "method": "Every value is calculated by DFT, and not measured, in our plane-wave PAW DFT code. Each is under its method's name: the screened hybrid HSE06; DD-r²SCAN, which is r²SCAN with a share of 1/ε∞ = 0.184 of unscreened exact exchange; the middle-range hybrid HISS; or plain r²SCAN, whose gap is too narrow. The cell has 156 sites, on r²SCAN's lattice, with one mean-value k-point and smooth cutoffs centred on 480 eV (HSE06 and HISS) and 510 eV (DD-r²SCAN and r²SCAN). Each charge's start came from a search of many sites, shapes and spins in r²SCAN and HSE06, on an earlier build, or from further HSE06 relaxations that bettered it. HSE06 relaxed those starts. To find two states that a downhill path joins, one charge's structure is then given the other charge and relaxed. Each method relaxed both states at those spins, and followed each along the line through the minima, with closed shells kept unpolarised. Lower electronic states were searched for at both minima's structures, and not at the other points. The points take a looser SCF tolerance than the default, which moved a test's energy by under 0.2 meV. Where the carrier leaves its orbital on the defect, the difference of the two curves is extended as a straight line. Levels have Kumagai and Oba's correction (Phys. Rev. B 89, 195205), and count from that method's own band edges. The ions beyond the cell are added, as a second vibration that a point charge displaces, to the relaxation energies, Huang–Rhys factors, light, barriers and cross-sections. Cross-sections follow Alkauskas, Yan and Van de Walle (Phys. Rev. B 90, 075202), on each method's anharmonic curves. All take HSE06's electron–phonon coupling with the bands within 26 meV of the edge, uncorrected for the cell's charge, and a point charge's Sommerfeld factor at HSE06's harmonic mean mass. That analysis is by our own code. There is no spin–orbit coupling, dispersion term, vibrational entropy or narrowing of the gap by vibrations.", "lab_check": {"result": "This kind missed most of the marks that were set before it was compared with measurements. Only its levels passed. The figures are HSE06's, mostly for Si, Ge and GaN, and no gate oxide or silicon nitride was checked.", "levels": "Passed in HSE06 and DD-r²SCAN, and missed in the other two. 55 of 57 were found, and missed by 0.13 eV on average (10% of the gap), and by up to 0.67. DD-r²SCAN's missed by 0.13, HISS's by 0.18 and r²SCAN's by 0.28. Differences within a host missed by 0.14 eV, which is 90% of their mean size, though those over 0.2 eV had the right sign in 93% of pairs. The only three in oxides (Ga₂O₃ and ZnO) were all about 0.4 eV too shallow (34 to 71% of their depth). HSE06's gaps of GaN and AlN are 8% too narrow, and the other hybrids' 5 to 16% too wide. Oxides' gaps may be further off.", "relaxation_energies": "Missed. 20 were too large by 0.17 eV on average (53% of the measured mean), as an offset and not a factor, and the other hybrids' were larger still. In GaN about 0.07 eV of that comes from how the measured ones are defined. Changes within a host were good to 28%, and those over 0.1 eV had the right sign in 96% of pairs. Ten phonon energies were 37% too low, largely as they leave out the ions beyond the cell.", "light": "Missed. All 16 energies were too low, by 0.45 eV on average (17%; DD-r²SCAN's missed by 12% and HISS's by 11%) and by up to 1.3 in ZnO, though changes over 0.2 eV within a host all had the right sign. Ten widths in GaN were within 11% on average, but their order was unreliable.", "cross_sections": "Missed badly. 30 of 44 got a value. The 16 that release under three times their relaxation energy were off by a median factor of 10, and by up to 10⁵. The other 14 were off by a median factor of about 6,000, and by up to 10¹⁰ or more, nearly all too low, as were all 7 at attractive centres.", "barriers": "Missed. The cross-sections' own had a value for only 11, which missed by 0.02 eV on average, or as much as their size. Of the 16 classical barriers on the curves, 8 were under 0.1 eV, and the rest were 0.12 to 2.3 eV. So a high barrier or a small cross-section here doesn't show that the real capture is slow."}, "known_error": "A random sample, of 69 levels of 25 defects, was repeated in HSE06 in a cell about twice as large, at one k-point. In gaps over 2 eV the levels moved by 0.3% of the gap on average, the relaxation energies by 1.5% of their mean and the barriers by 5% of theirs. In narrower gaps those were 1.3%, 7% and 27%, the last mostly in a few cases. Cross-sections typically moved under twofold, but at worst by over 10⁵ (in Ge). By the later, fuller set of those repeats, about one in nine distances between the minima, and one in seven Huang–Rhys factors, moved by 10% or more. Searching 26 crossings in all coordinates changed their barriers by about 20% of their mean, and lowered 5 by over 0.1 eV. In a small cell, VASP's HSE06 repeated 172 sums of the two relaxation energies to 0.3% of their mean in the wider gaps, and to 0.5% in the narrower. In one more it ended in another electronic state, and was 55% higher. A barrier that rests on an extended curve is rough. Searching 61 defects again, with three times the random moves, found a lower state at 7 of their 183 stable charges (4%).", "definitions": "Q is the mass-weighted distance along the straight line from the higher charge's minimum (x = 0) to the lower's (x = 1). A charge's relaxation energy is its energy at the other's structure above its own minimum. Its phonon energy is from the cell's curvature along Q about that minimum, and its Huang–Rhys factor counts the phonons in its relaxation. A barrier on the curves is the least classical energy at which the two states meet, with the carrier at its band's edge. Tunnelling or a crossing off the line can make a real activation energy far lower, and a repulsive centre's field adds to it. Marcus's is (released − λ)²/4λ, for the mean relaxation energy λ, where the two are within twofold. A capture is inverted if it releases more than the final charge's relaxation energy. Light's energies are vertical ones, between the level and that band's edge. They're given where they lie in the gap and both charges keep the carrier on the defect, and don't show that it glows. A width is at half height, for a Gaussian. It takes one vibration along the line for all those in the cell, and so is narrower than they would give wherever soft and stiff ones both take part. A cross-section is for direct capture by many phonons alone, into one final structure, and is the coefficient over √(3kT/m), with the density-of-states mass. It leaves out capture through excited or hydrogen-like states, other vibrations, Auger capture and light, so a real one can be far larger. The carrier is taken to be in its band, though many oxides trap holes by themselves. A host's atom between the sites, with an empty site beside it, has sometimes just swung aside by about 1 Å, with its bonds whole. A small v is a vacancy.", "notes_with_values_in_HSE06_unless_they_name_another_method": ["Some of these results are doubtful; see the notes after them."], "band_gap_eV": {"HSE06": 3.21, "DD-r²SCAN": 3.69, "HISS": 4.06, "r²SCAN": 2.36}, "level_above_valence_band_eV": {"HSE06": 1.45, "DD-r²SCAN": 1.71, "HISS": 1.82, "r²SCAN": 0.96}, "distance_between_the_minima_u½Å": {"HSE06": 2.73, "DD-r²SCAN": 2.78, "HISS": 2.87, "r²SCAN": 2.59}, "longest_move_of_an_atom_Å": {"HSE06": 0.26, "DD-r²SCAN": 0.27, "HISS": 0.28, "r²SCAN": 0.25}, "part_of_each_relaxation_energy_from_ions_beyond_the_cell_eV": 0.14, "states": [{"charge": 1, "net_spin_μB": 2, "structure_in_HSE06": "One As lies on a 4-fold site of N, with 4 Ga at 2.26 to 2.28 Å. One N lies 0.63 Å from a 4-fold site of N, with 1 N at 1.25 Å and 2 Ga at 1.99 Å. Those two atoms are 4.77 Å apart. Of the host's other atoms, these have drawn apart: N–Ga from 1.95 to 2.71 Å and N–Ga from 1.95 to 2.70 Å.", "relaxation_energy_eV": {"HSE06": 0.83, "DD-r²SCAN": 0.89, "HISS": 1.04, "r²SCAN": 0.64}, "phonon_energy_meV": {"HSE06": 29, "DD-r²SCAN": 29, "HISS": 30, "r²SCAN": 28}, "Huang_Rhys_factor": {"HSE06": 25.0, "DD-r²SCAN": 27.0, "HISS": 31.0, "r²SCAN": 20.0}}, {"charge": 0, "net_spin_μB": 1, "structure_in_HSE06": "One As lies on a 4-fold site of N, with 4 Ga at 2.27 to 2.35 Å. One N lies 0.74 Å from a 4-fold site of N, with 1 N at 1.34 Å and 3 Ga at 1.94 to 2.07 Å. Those two atoms are 4.40 Å apart. Of the host's other atoms, these have drawn apart: N–Ga from 1.95 to 2.67 Å and N–Ga from 1.95 to 2.66 Å.", "relaxation_energy_eV": {"HSE06": 1.09, "DD-r²SCAN": 1.12, "HISS": 1.19, "r²SCAN": 0.98}, "phonon_energy_meV": {"HSE06": 38, "DD-r²SCAN": 39, "HISS": 39, "r²SCAN": 38}, "Huang_Rhys_factor": {"HSE06": 26.0, "DD-r²SCAN": 27.0, "HISS": 28.0, "r²SCAN": 24.0}}], "electron_capture": {"reaction": "As_N–N_i(+1) + e⁻ → As_N–N_i(0)", "centre": "attractive", "energy_released_eV": {"HSE06": 1.76, "DD-r²SCAN": 1.98, "HISS": 2.24, "r²SCAN": 1.41}, "barrier_on_the_curves_eV": {"r²SCAN": 0.05}, "Marcus's_barrier_eV": {"HSE06": 0.17, "DD-r²SCAN": 0.24, "HISS": 0.28, "r²SCAN": 0.11}, "emitted_light_eV": {"HSE06": 0.68, "DD-r²SCAN": 0.85, "HISS": 1.05, "r²SCAN": 0.43}, "its_width_at_0_K_eV": {"HSE06": 0.47, "DD-r²SCAN": 0.47, "HISS": 0.47}, "absorbed_light_that_frees_the_carrier_eV": {"HSE06": 2.59, "DD-r²SCAN": 2.86, "HISS": 3.28, "r²SCAN": 2.05}, "doubts_on_the_cross_section": "An attractive centre often captures much faster through its hydrogen-like states.", "direct_multiphonon_cross_section_at_300_K_cm²": {"HSE06": 1.2e-16, "DD-r²SCAN": 1.8e-17, "HISS": 1.8e-18, "r²SCAN": 6.9e-16}, "its_range_among_the_hybrids_in_decades": 1.8, "in_HSE06": {"coupling_eV_per_u½Å": 0.0064, "coupling_taken_at": "As_N–N_i(0)", "Sommerfeld_factor_at_300_K": 7.4, "coefficient_at_300_K_cm³_per_s": 3e-09, "cross_section_cm²": {"150 K": 8.3e-17, "450 K": 1.6e-16}, "its_activation_energy_near_300_K_eV": 0.02}}, "hole_capture": {"reaction": "As_N–N_i(0) + h⁺ → As_N–N_i(+1)", "centre": "neutral", "energy_released_eV": {"HSE06": 1.45, "DD-r²SCAN": 1.71, "HISS": 1.82, "r²SCAN": 0.96}, "barrier_rests_on_an_extended_curve_in": "DD-r²SCAN and HISS", "barrier_on_the_curves_eV": {"HSE06": "not found, as the level stops moving", "DD-r²SCAN": "0.2 to 0.5, by where the extension begins", "HISS": "0.2 to 0.3, by where the extension begins"}, "Marcus's_barrier_eV": {"HSE06": 0.06, "DD-r²SCAN": 0.13, "HISS": 0.11, "r²SCAN": 0.01}, "emitted_light_eV": {"HSE06": 0.62, "DD-r²SCAN": 0.83, "HISS": 0.78, "r²SCAN": 0.31}, "its_width_at_0_K_eV": {"HSE06": 0.35}, "absorbed_light_that_frees_the_carrier_eV": {"HSE06": 2.54, "DD-r²SCAN": 2.84, "HISS": 3.01, "r²SCAN": 1.94}, "direct_multiphonon_cross_section_at_300_K_cm²": {"r²SCAN": 1.8e-17}, "in_HSE06": {"coupling_eV_per_u½Å": 0.0021, "coupling_taken_at": "As_N–N_i(+1)", "Sommerfeld_factor_at_300_K": 1.0}}, "agreement_between_methods": {"the_level_lies": {"in the gap's lower half": "HSE06, DD-r²SCAN, HISS and r²SCAN"}, "the_electron's_capture_is": {"inverted": "HSE06, DD-r²SCAN, HISS and r²SCAN"}, "the_hole's_capture_is": {"inverted": "HSE06, DD-r²SCAN, HISS and r²SCAN"}, "range_of_λ_among_the_hybrids_as_percent_of_its_mean": 15}, "atoms_in_HSE06": {"orbital_that_takes_the_carrier": "By Löwdin's projections at x = 0.5 and one k-point, which can make like atoms differ, it has 43% on N1 (mostly p) and 19% on N2 (mostly p), and 3% on the half of the atoms that is furthest from the defect.", "bonds_and_near_distances_that_change_most_Å_from_+1_to_0": ["Ga6–N1 2.511 → 2.067", "N2–N1 1.254 → 1.337", "Ga6–As1 2.278 → 2.351", "N2–Ga8 1.966 → 1.895", "Ga7–N2 1.968 → 1.902", "Ga1–N1 1.988 → 1.940"], "columns": "atom | place at x = 0, in Å from the defect's middle | move to x = 1, in Å | moments at x = 0 and 1, in μB | Bader charges likewise", "nearest_atoms": ["N1 | 0.23 -0.12 -2.37 | -0.07 0.04 0.24 | 0.68 0.20 | -0.71 -1.04", "As1 | -0.23 0.12 2.37 | 0.00 0.00 -0.12 | 0.00 0.00 | -1.03 -1.03", "N2 | -0.65 0.38 -3.11 | -0.03 0.01 0.06 | 0.74 0.53 | -0.66 -0.81", "Ga1 | 1.70 1.16 -2.04 | -0.03 -0.05 -0.01 | 0.06 0.04 | 1.69 1.69", "Ga2 | -0.16 -2.05 -2.05 | 0.03 0.05 -0.01 | 0.06 0.04 | 1.69 1.69", "Ga3 | -2.05 1.18 3.18 | 0.03 -0.02 -0.02 | 0.00 0.00 | 1.49 1.48", "Ga4 | 1.60 1.18 3.18 | -0.03 -0.01 -0.02 | 0.00 0.00 | 1.50 1.48", "Ga5 | -0.23 -1.99 3.19 | 0.00 0.03 -0.02 | 0.00 0.00 | 1.50 1.48", "Ga6 | -0.20 0.11 0.09 | 0.00 0.00 -0.20 | 0.02 0.00 | 1.54 1.60", "Ga7 | -0.28 0.16 -5.03 | 0.00 0.00 0.13 | 0.07 0.03 | 1.70 1.70", "Ga8 | -2.14 1.23 -2.14 | 0.00 0.00 -0.03 | 0.07 0.02 | 1.69 1.68", "N3 | 1.47 1.09 -0.17 | 0.06 0.03 0.01 | 0.04 0.02 | -1.67 -1.68", "N4 | -0.21 -1.82 -0.17 | 0.00 -0.06 0.01 | 0.04 0.02 | -1.67 -1.68"]}, "curves_in_HSE06": {"columns": "x | Q in u½Å | the cell's energy in eV above its own minimum, of As_N–N_i(+1) | of As_N–N_i(0). Brackets mark a point that the curve leaves out, as one charge's electrons are changing their state there or before it, and a dash one that wasn't obtained.", "points": ["-1.99 | -5.44 | 2.579 | –", "-1.43 | -3.89 | 1.382 | (3.653)", "-0.91 | -2.49 | 0.587 | 2.769", "-0.43 | -1.18 | 0.136 | 1.735", "0.00 | 0.00 | 0.000 | 0.944", "0.25 | 0.68 | 0.046 | 0.569", "0.50 | 1.36 | 0.186 | 0.273", "0.75 | 2.05 | 0.411 | 0.074", "1.00 | 2.73 | 0.684 | 0.000", "1.35 | 3.69 | 1.057 | 0.188", "1.61 | 4.40 | (1.518) | 0.649", "1.85 | 5.06 | – | 1.459", "2.07 | 5.66 | – | 2.673"]}, "host_crystal": {"primitive_cell_Å": ["3.1839 0.0000 0.0000", "-1.5920 2.7574 0.0000", "0.0000 0.0000 5.1846"], "supercell_matrix": [[3, -1, 1], [-2, -3, 2], [1, -2, -2]], "nearest_image_Å": 12.6, "means_over_directions_in_r²SCAN": {"optical_permittivity": 5.43, "static_permittivity": 9.95, "mean_longitudinal_optical_phonon_meV": 91}, "masses_of_one_band_and_valley_in_HSE06": {"electron": {"density_of_states": 0.2, "harmonic_mean": 0.2}, "hole": {"density_of_states": 1.4, "harmonic_mean": 0.51}}}, "notes_on_the_results": {"notes_with_values_in_HSE06_unless_they_name_another_method": ["This As_N–N_i(+1) lies 0.11 eV above the lowest that was found at that charge, and so is metastable. The level between the two charges' lowest states is at 1.56 eV from the valence band's edge.", "In HSE06 the level stops moving along the line before it reaches the valence band. An excited state, which an extended curve may follow, or other motions could still take it there, so this doesn't show that holes are captured slowly.", "In HSE06 the carrier moves to other atoms on the way to the valence band, and the curves follow it. Its first orbital might still reach the band.", "In DD-r²SCAN and HISS the range of the hole's barrier includes an extension from a point at which two orbitals seem to mix, which tends to be too high.", "In DD-r²SCAN and HISS the curves leave out one or more points at or between the minima, from where the energy or slope breaks from their trend, so barriers beyond that are less sure.", "In r²SCAN the carrier moves to other atoms on the way to the valence band, and the curves follow it. Its first orbital might give a lower barrier.", "At the charge +1 the two parts aren't bonded to each other, but lie on opposite sides of one Ga.", "At the charge 0 the two parts aren't bonded to each other, but lie on opposite sides of one Ga."]}, "run_times": ["HSE06 relaxation and search for lower electronic states in our DFT code, 4 runs (157 atoms): 22 to 30 s each on one H100.", "HSE06 in our DFT code: both charges' relaxations, the points of both curves, and the searches for lower electronic states (157 atoms): 240 s on one H100.", "HSE06 relaxation of the perfect supercell, and band edges in the primitive cell, in our DFT code (156 atoms): 19 s on one H200.", "HSE06 electron–phonon couplings with the band edges in our DFT code (157 atoms): 148 s on one H100.", "DD-r²SCAN in our DFT code: both charges' relaxations, the points of both curves, and the searches for lower electronic states (157 atoms): 246 s on one H100.", "DD-r²SCAN relaxation of the perfect supercell, and band edges in the primitive cell, in our DFT code (156 atoms): 17 s on one H200.", "HISS in our DFT code: both charges' relaxations, the points of both curves, and the searches for lower electronic states (157 atoms): 255 s on one H100.", "HISS relaxation of the perfect supercell, and band edges in the primitive cell, in our DFT code (156 atoms): 28 s on one H200.", "r²SCAN in our DFT code: both charges' relaxations, the points of both curves, and the searches for lower electronic states (157 atoms): 1,204 s on 32 vCPUs (AMD EPYC 9755).", "r²SCAN relaxation of the perfect supercell, and band edges in the primitive cell, in our DFT code (156 atoms): 12 s on one H200."]}